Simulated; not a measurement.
{"formula": "Y3InN", "space_group": "Pm-3m", "property": "optical response and colour of a metal", "method": {"name": "r²SCAN", "program": "dft", "known_error": "In our tests on 21 metals, its reflectance near 633 nm missed the measured one by 4 percentage points in the median, but by 19 to 28 in copper, TiN and AuAl₂, and in an earlier test by 38 in VN."}, "notes": ["The spectrum is that of independent particles, without local fields or spin–orbit coupling. The free electrons' damping isn't calculated, but taken as 0.1 eV. The transitions between bands are smeared by 0.1 eV, and their lifetimes, which would smooth peaks and dips, are left out.", "A reflectance is a flat surface's at normal incidence, and the colour is that of its mirror reflection in daylight. They and ε are means over polarisations. The film is free-standing and has that mean ε, and the sunlight is AM1.5G. The sphere is far smaller than the wavelength, and a value for a range is a mean over photon energy. The dip is the lowest clear local minimum from 390 to 750 nm, and its place is only rough.", "The lowest plasmon is taken as the first energy at which ε₁ rises through zero with an ε₂ under 2, or under 5 if that zero is sharp. The strongest peak of energy loss can lie far higher."], "structure": {"cell": {"a": 4.81}, "sites": [["Y", "3c", 0, 0.5, 0.5], ["In", "1a", 0, 0, 0], ["N", "1b", 0.5, 0.5, 0.5]], "relaxed_in": "r²SCAN", "starting_structure": "a calculated one, made by putting other elements into a structure from the Materials Project or the Crystallography Open Database and relaxing it with the learned potential PET-OMat"}, "values": {"unscreened_plasma_energy_of_free_electrons_eV": 3.14, "lowest_plasmon_eV": 0.71, "interband_onset_eV": 1.07, "width_of_clear_window_above_plasmon_eV": 0.36, "reflectance_percent": {"450 nm": 54, "550 nm": 51, "633 nm": 55, "650 nm": 55}, "permittivity_at_633_nm": {"ε1": 3.3, "ε2": 25}, "dip_in_reflectance": {"wavelength_nm": 480, "reflectance_percent": 46}, "interband_ε2": {"0.5 eV": 0.0, "0.75 eV": 0.0, "1 eV": 0.15, "1.25 eV": 8.2, "1.5 eV": 20, "2 eV": 24, "3 eV": 9.8, "5 eV": 6.2}, "colour_CIELAB": {"L*": 77, "a*": 4, "b*": 0, "C*": 4}, "sunlight_absorbed_by_an_opaque_piece_percent": 52, "daylight_through_a_10_nm_film_percent": 24, "absorption_of_a_small_sphere_in_water_um2_per_um3": {"400 to 700 nm": 16, "700 to 1350 nm": 2.0}, "mean_interband_ε2_from_800_to_2500_nm": 5.0}, "ground_state": {"method": "r²SCAN", "program": "dft", "energy_above_hull_meV_per_atom": 0, "magnetic_order": "none"}, "notes_on_the_results": {"notes": ["With the transitions between bands, the lowest plasmon lies at 0.71 eV, where the mean ε₁ rises through zero and ε₂, with the free electrons' part, is 2.7. With such a loss a zero counts only if its width is under a fifth of its energy, and this one's width is 0.09 eV, which depends on the assumed damping.", "Up to 8 eV, the mean ε₂ of the transitions between bands has local peaks of 29 at 1.8 eV, 9.2 at 4.2 eV and 4.3 at 7.0 eV. It first reaches 1 at 1.07 eV. It stays under 1 from the plasmon up to 1.07 eV, which is a clear window of 0.36 eV.", "Between 0.5 and 5 eV, a small sphere of it in water absorbs with its most prominent peak at 3.64 eV, where its cross-section for each volume is 56 μm² per μm³ and ε is −0.99 + 5.8i. By 5 eV that cross-section has risen further, to 72. The sphere's plasmon needs ε₁ near −3.5 and a small ε₂."]}, "run_times": {"this_property": ["r²SCAN single point with independent-particle optics (5 atoms, 9×9×9 k-mesh, 47 empty bands): 47 s on 4 vCPUs (AMD EPYC)."]}}